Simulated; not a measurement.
{"step": "tmeda* → CH3N(CH2)CH2CH2N(CH3)CH3* + H*", "abbreviations": {"tmeda": "tetramethylethylenediamine, C6H16N2"}, "face": "NiAl(100)", "about": "Part of a network of reactions for the thermal atomic layer deposition of NiAl on itself. The slab was cut from the crystal at rev-vdW-DF2's lattice (a = 2.881 Å), and is 8.6 Å thick, with its lowest 57% of atoms held and Al outermost. In rev-vdW-DF2 its surface energy is 26% above that of the lowest face that was tried, (110), at chemical potentials midway between those of the film's equilibria with its two neighbouring solids. In rev-vdW-DF2's tests of this slab with Cl, CO and an adatom, a finer k-mesh than the energies' moved an energy of adsorption by up to 0.02 eV (1.4%), a wider cell (where the site was the same) by 0.007 eV (0.4%), and more held layers by 0.03 eV (1.9%), where the percentages are of those energies' mean size.", "method": "Plane-wave PAW DFT in our DFT code. rev-vdW-DF2 made the structures and vibrations, from starts that learned potentials proposed, and r²SCAN+rVV10, optB88-vdW and RPBE are single points on those structures. optB88-vdW is close kin to rev-vdW-DF2, so their agreement shows little, and RPBE has no dispersion, so it binds large fragments too weakly. A star marks what is adsorbed. Each fragment is alone in its cell on a clean face, where a film that grows is crowded and rough. Energies are electronic, with no zero-point energy unless they say so. The slab is Al48Ni36, with its lowest 48 atoms held, in a cell of 1.00 nm² by 25 Å, with a dipole correction. Its k-mesh is 2×2 shifted for structures and 3×3 shifted for energies, which are extrapolated from a Gaussian smearing of 0.2 eV. Each energy had a search for lower electronic states. rev-vdW-DF2's also tested for a magnet, and the other methods have spin only where it found one. Wavenumbers are with the slab held still, so by the reduced mass the stretch of a bond to one of its atoms is too low, by up to about half where that atom is much the lighter. Reactants and products are each at their lowest found, and apart, from runs that aren't among those timed here. Free molecules and solids were relaxed in rev-vdW-DF2 too, in cells and meshes of their own, and each method has one cutoff for them and the slab. Atoms count as bonded within 1.22 times the sum of their covalent radii plus 0.1 Å, and hollows of different stacking aren't told apart.", "search": "The learned potential PET-MAD began 18 scans and 40 guesses with the bonds half made, and refined the lowest, which it also tried at 24 other places. Another learned potential climbed from 32 copies of the lowest tops. DFT tried 2 of the lowest paths, and a lower one may exist. Moves between sites and conformers are taken to be faster than the step. One calculator jumped between all these structures, which is the likely cause of any warning on its trajectory's energy.", "known_errors": ["Against 15 barriers of small molecules on Ru, Rh, Ir and NiAl, derived from measurements (three are those of functionals that match molecular beams, one of them RPBE), the mean absolute error was 0.41 eV (46% of the mean size) in rev-vdW-DF2, 0.50 (55%) in r²SCAN+rVV10, 0.35 (39%) in optB88-vdW and 0.16 (18%) in RPBE. On average rev-vdW-DF2 put the 7 from the gas 0.56 eV (77%) too low, the 5 splittings on the surface 0.29 eV (31%) too low and the 3 recombinations 0.28 eV (22%) too high. In rev-vdW-DF2, 29 differences between them of over 0.2 eV (0.87 on average) were 58% off, and 86% had the right sign. So rev-vdW-DF2 missed our pass mark (0.2 eV and 25%, with differences under 50% off and 85% right in sign). RPBE met it. Trends between faces are barely tested. No measured case had a halogen, a precursor or a large ligand, or was on Mo or a silicide.", "A random 162 steps were searched again on PET-MAD alone, about three times as hard and from another seed. In rev-vdW-DF2 its top was over 0.1 eV lower (about 14% of a typical barrier) in 24, and that much higher in 11. Only 10 of the lower ones were converged saddles that lead to the products, and those were at most 0.5 eV lower.", "As a test of the program alone, VASP made r²SCAN+rVV10 single points on the same structures for 1099 steps of smaller fragments without spin. Its barriers differed from our DFT code's by a mean 0.004 eV (0.6% of their mean size), and by at most 0.03."], "outcome": "The top is a saddle that was converged on DFT's forces, with a negative curvature along its mode. DFT relaxations from its two sides gave the structures before and after it. Those could stop at 0.05 eV/Å, so either may be a shelf and no true minimum.", "top_above_the_reactants_eV": {"rev-vdW-DF2": 1.21, "r²SCAN+rVV10": 1.26, "optB88-vdW": 1.25, "RPBE": 1.35, "range": "0.14 eV, 11% of their mean size (0.05 eV without RPBE)"}, "top_above_the_free_molecule_eV": {"rev-vdW-DF2": -0.53, "r²SCAN+rVV10": -0.62, "optB88-vdW": -0.57, "RPBE": 1.18, "range": "1.80 eV, 248% of their mean size (0.09 eV without RPBE)", "signs": "differ, but only by RPBE's"}, "reaction_energy_eV": {"rev-vdW-DF2": -0.66, "r²SCAN+rVV10": -0.7, "optB88-vdW": -0.74, "RPBE": -0.55, "range": "0.19 eV, 29% of their mean size (0.08 eV without RPBE)", "signs": "agree"}, "rates": {"about": "By transition-state theory, at kT/h over the highest in free energy of the top and the two sides, with no tunnelling, diffusion or count of equivalent paths. Where two fragments meet, a constant is per site, and is to be multiplied by both coverages. The adsorbate's atoms vibrate harmonically on a rigid slab, with imaginary modes and those under 50 cm⁻¹ raised to that, which understates the entropy of what is loosely bound.", "°C": [200, 300, 400], "forward": {"rev-vdW-DF2_zero_point_change_to_the_top_eV": -0.23, "rev-vdW-DF2_prefactor_over_the_top_at_300_°C_per_s": "4.2e+12", "log10_rate_constant_per_s": {"rev-vdW-DF2": [2.1, 4.0, 5.4], "r²SCAN+rVV10": [1.6, 3.5, 5.0], "optB88-vdW": [1.7, 3.6, 5.1], "RPBE": [0.7, 2.8, 4.4], "range": [1.4, 1.2, 1.0], "range_without_RPBE": [0.5, 0.5, 0.4]}}, "backward": {"rev-vdW-DF2_zero_point_change_to_the_top_eV": -0.07, "rev-vdW-DF2_prefactor_over_the_top_at_300_°C_per_s": "8.9e+12", "log10_rate_constant_per_s": {"rev-vdW-DF2": [-6.3, -2.9, -0.5], "r²SCAN+rVV10": [-7.3, -3.8, -1.2], "optB88-vdW": [-7.6, -4.0, -1.4], "RPBE": [-6.6, -3.1, -0.7], "range": [1.3, 1.1, 0.9], "range_without_RPBE": [1.3, 1.1, 0.9]}}, "from_the_gas": {"about": "Of an ideal gas that is trapped at every collision, and then either leaves or takes this step, on 15 sites a nm².", "collisions_per_site_and_s_at_10_Pa": [7500.0, 6800.0, 6300.0], "log10_chance_per_collision": {"rev-vdW-DF2": [-0.2, -0.9, -1.6], "r²SCAN+rVV10": [0.0, -0.3, -1.0], "optB88-vdW": [-0.1, -0.6, -1.3], "RPBE": [-17.9, -15.9, -14.4], "range": [17.9, 15.6, 13.4], "range_without_RPBE": [0.2, 0.6, 0.6]}}}, "in_rev-vdW-DF2": {"apart": {"tmeda*": "N to 1 Al (×2)", "CH3N(CH2)CH2CH2N(CH3)CH3*": "C to 1 Al; N to 1 Al (×2)", "H*": "H to 1 Al"}, "along_the_path": {"before": {"eV_against_the_top_on_the_structures_mesh": -1.25, "parting_C17–H18_Å": 1.1, "bonded": "N to 1 Al (×2)"}, "top": {"eV_against_the_top_on_the_structures_mesh": 0.0, "parting_C17–H18_Å": 1.5, "bonded": "N to 1 Al (×2); C to 1 Al; H to 2 Al"}, "after": {"eV_against_the_top_on_the_structures_mesh": -1.83, "parting_C17–H18_Å": 3.03, "bonded": "N to 1 Al (×2); C to 1 Al; H to 1 Al"}}, "at_the_top": {"bonds_to_the_slab_Å": {"N5–Al(s)": [2.28], "N16–Al(s)": [2.15], "C17–Al(s)": [2.35], "H18–Al(s)": [2.0, 2.01]}, "own_bonds_Å": {"C1–N5": 1.48, "N5–C6": 1.49, "N5–C10": 1.5, "C10–C13": 1.54, "C13–N16": 1.5, "N16–C17": 1.5, "N16–C21": 1.49}, "bader_charge_e": -1.07, "bader_charges_e": {"C1": 0.27, "N5": -1.07, "C6": 0.26, "C10": 0.27, "C13": 0.27, "N16": -1.08, "C17": -0.12, "C21": 0.26}, "work_function_eV": {"clean": 4.22, "with_it": 2.59}, "largest_move_of_a_slab_atom_Å": 0.25, "wavenumbers_cm-1": "1410i 76 95 114 146 176 195 203 205 249 264 284 308 326 332 353 436 449 469 494 523 565 752 775 808 850 917 943 981 1000 1016 1031 1042 1079 1103 1121 1141 1161 1201 1208 1215 1252 1296 1326 1369 1383 1385 1398 1401 1412 1414 1421 1425 1427 1439 1442 1448 2815 2820 2847 2892 2894 2898 2899 2917 2931 2978 2982 2983 3008 3010 3016", "structure_Å": "C1 0.00 0.00 3.01; H2 0.72 -0.71 2.57; H3 0.13 0.05 4.10; H4 -1.01 -0.37 2.78; N5 0.16 1.35 2.41; C6 -0.89 2.23 2.98; H7 -1.88 1.85 2.68; H8 -0.82 2.23 4.09; H9 -0.77 3.25 2.59; C10 1.47 1.95 2.82; H11 1.58 2.87 2.22; H12 1.37 2.26 3.88; C13 2.74 1.08 2.69; H14 3.05 0.71 3.68; H15 2.57 0.19 2.07; N16 3.90 1.82 2.10; C17 5.13 0.95 2.13; H18 4.82 -0.30 1.36; H19 6.01 1.63 2.14; H20 5.17 0.37 3.07; C21 4.16 3.04 2.92; H22 5.07 3.53 2.54; H23 4.31 2.75 3.98; H24 3.33 3.75 2.83; Al(s) -0.22 1.38 0.17; Al(s) 3.63 2.21 0.00; Al(s) 5.99 0.55 -0.01; Al(s) 4.41 -1.77 0.06"}}, "notes": ["No barrier was sought between the gas and its adsorbed state."], "run_times": ["a search for a fragment's poses with the learned potential PET-MAD (108 atoms): 846 s on 16 vCPUs (AMD EPYC).", "a search for a step's saddles with the learned potential PET-MAD (108 atoms): 1,081 s on 16 vCPUs (AMD EPYC).", "rev-vdW-DF2 search for a saddle and its ends in our DFT code, with the learned potential PET-MAD choosing the steps (108 atoms): 544 s on 16 vCPUs (AMD EPYC).", "rev-vdW-DF2 relaxation of a slab in our DFT code (84 atoms): 53 s on 16 vCPUs (Intel Xeon).", "rev-vdW-DF2 single point on a slab in our DFT code, with a search for lower electronic states, 3 runs (84 to 108 atoms): 25 to 516 s each on 16 vCPUs (AMD EPYC, Intel Xeon).", "r²SCAN+rVV10 single point on a slab in our DFT code, with a search for lower electronic states, 2 runs (84 to 108 atoms): 141 to 214 s each on 16 vCPUs (AMD EPYC, Intel Xeon).", "optB88-vdW single point on a slab in our DFT code, with a search for lower electronic states, 2 runs (84 to 108 atoms): 37 to 70 s each on 16 vCPUs (AMD EPYC, Intel Xeon).", "RPBE single point on a slab in our DFT code, with a search for lower electronic states, 2 runs (84 to 108 atoms): 28 to 58 s each on 16 vCPUs (AMD EPYC, Intel Xeon).", "searches for saddles and their ends with a learned potential, and not DFT (108 atoms): 17 s on one shared H100.", "rev-vdW-DF2 force constants of an adsorbate by finite differences in our DFT code, 4 runs (108 atoms): 500 to 945 s each on 16 vCPUs (AMD EPYC, Intel Xeon)."]}